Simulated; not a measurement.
{"formula": "ZrS2", "space_group": "P-3m1", "property": "point defect", "of": {"defect": "O on S's site"}, "method": {"name": "HSE06 supercell at one k-point, with the atoms relaxed from where r²SCAN+rVV10 left them after a search in PBEsol, and corrected for its size, with r²SCAN+rVV10's changes of energy in a larger supercell of 108 atoms", "program": "VASP 6.6.1, with our DFT code for the band gap and the permittivities, and pydefect 0.10.1 for the correction", "known_error": "This sort of defect wasn't checked systematically, but donors' levels deeper than 0.1 eV were 0.3 eV from measured ones on average, and anion vacancies' 0.5 eV; those tests had no larger supercell and no relaxation in the hybrid."}, "notes": ["Charges from +2 to −2 were calculated, in a supercell of 54 atoms whose images lie 11.0 Å apart. There, at one mean-value k-point, away from Γ, VASP relaxed 16 defect structures with PBEsol, and then, with r²SCAN+rVV10, the best at each charge that the defect held. A relaxation stops, often at its first step in the second functional, once it is predicted to gain under 4 meV more in the first or 8 meV in the second, and that gain is counted. One that runs out of steps may have up to 50 meV left. The size correction (after Kumagai and Oba) uses a static permittivity of 6 to 43 by axis.", "An electron that might trap itself beside it wasn't sought. Only the nearest neighbours are listed, so longer bonds may be left out.", "The remaining notes are on the crystal's structure and ground state.", "The gap in r²SCAN+rVV10 is typically 20 to 30% too narrow, by our tests."], "structure": {"cell": {"a": 3.674, "c": 5.862}, "sites": [["Zr", "1a", 0, 0, 0], ["S", "2d", "1/3", "2/3", 0.2461]], "relaxed_in": "r²SCAN+rVV10", "starting_structure": "a calculated one from the Materials Project"}, "values": {"host_band_gap_eV": 1.71, "stable_charges": [0], "transition_levels": []}, "ground_state": {"method": "r²SCAN+rVV10", "program": "our DFT code", "energy_above_hull_meV_per_atom": 0, "magnetic_order": "none"}, "notes_on_the_results": {"notes": ["VASP then relaxed the perfect cell and two of the defect's structures in HSE06, on the same lattice but without dispersion forces. The perfect cell's atoms moved by up to 0.02 Å, which gained 0.06 eV, and the defect's structures were given the same moves beforehand. The valence-band top is the perfect cell's highest level, moved by r²SCAN's step from its k-point to the true top. The gap of 1.71 eV is HSE06's by our DFT code on r²SCAN's structure, plus the 0.04 eV by which relaxing widened it at the cell's k-point.", "With r²SCAN+rVV10, VASP also relaxed the states that are stable or nearly so in a larger supercell, of 108 atoms whose images lie 14.0 Å apart, and corrected them likewise. That changed their energies by 0.00 eV at 0. HSE06 wasn't run in that cell, and its energies at those charges are given the same changes.", "The defect is neutral at every Fermi level, with no level found in the gap. No positive state was found to be stable in the gap. No negative state was found to be stable in the gap.", "Counting from the valence-band top, the study from r²SCAN+rVV10's energies, in HSE06's gap of 1.67 eV on r²SCAN's structure, has no level in the gap.", "At a charge of 0, it has 3 Zr at 2.11 Å, where S had 3 Zr at 2.56 Å, and lies 0.7 Å off the site.", "The defect's own relaxation in HSE06 gained 0.01 eV at +2 and 0.00 eV at 0."]}, "run_times": {"this_property": ["Our DFT code, r²SCAN single point, 2 runs (3 atoms): 5 s (144 k-points) and 6 s (700 k-points) on 4 vCPUs (AMD EPYC).", "Our DFT code, r²SCAN single point with band energies, 3 runs (3 atoms): from 3 s (144 k-points, bands at 41 k-points) to 6 s (144 k-points, bands at 127 k-points) on 4 vCPUs (AMD EPYC), summing to 13 s.", "Our DFT code, HSE06 single point with band energies (3 atoms, 288 k-points, bands at 3 k-points): 21 s on 16 vCPUs (AMD EPYC).", "Our DFT code, r²SCAN DFPT Γ-point phonons, permittivity and Born charges with their ground state (3 atoms, 288 k-points, 288-point k-mesh for the density and further k-points of its own for the field's response): 17 s on 4 vCPUs (AMD EPYC).", "pydefect, finite-size charge corrections, 19 runs: 2 to 3 s each on 4 vCPUs, summing to 42 s.", "Its runs, timed or not, include those on the perfect crystal, and the semilocal search for the defect's structures."]}}